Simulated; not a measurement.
{"formula": "V2RuN", "space_group": "R3m", "property": "relaxed structure and formation energy", "method": {"name": "r²SCAN", "program": "dft", "known_error": "On compounds other than oxides and halides in our tests, it missed measured formation enthalpies by 0.06 eV per atom and volumes by 1.6% on average. Its competing phases and elements may have used any of our builds. Put on one zero, their energies agreed within 0.13 meV per atom in nine of ten, but about one magnetic run in fifty ended in another state."}, "notes": ["A learned potential took the relaxation's first steps, and DFT finished it. No distortion of lower symmetry was looked for, except any that an order of spins or orbitals brings, so the crystal may be unstable against one.", "The hull is built from a list of measured and predicted phases of these elements, in the same method. Most of those were relaxed by a learned potential and then loosely by DFT, which in a few left the potential's cell as it was.", "In our tests the cohesive energies of 22 transition metals missed by 0.4 eV per atom on average, and a compound carries its elements' errors in proportion.", "The states at the Fermi level are averaged over about 0.1 eV.", "A label such as V1 counts that element's sites, in the structure's order.", "The formation energy is relative to bcc V, hcp Ru and N₂ molecules.", "Our list of phases has no other structure of this formula, so none was compared."], "structure": {"cell": {"a": 2.823, "c": 19.308}, "sites": [["V", "3a", 0, 0, 0], ["V", "3a", 0, 0, 0.2166], ["Ru", "3a", 0, 0, 0.4392], ["N", "3a", 0, 0, 0.6078]], "relaxed_in": "r²SCAN", "before_relaxation": {"source": "a calculated one from the Alexandria database", "space_group": "R3m", "cell": {"a": 2.846, "c": 19.467}, "sites": [["V", "3a", 0, 0, 0], ["V", "3a", 0, 0, 0.2173], ["Ru", "3a", 0, 0, 0.4397], ["N", "3a", 0, 0, 0.608]]}}, "values": {"formation_energy_eV_per_atom": -0.793, "energy_above_hull_meV_per_atom": 58, "cohesive_energy_eV_per_atom": 5.9, "band_gap_eV": 0.0, "states_at_fermi_level_per_eV_per_atom": 0.52, "unenhanced_sommerfeld_coefficient_mJ_per_K2_per_mol_of_atoms": 1.21, "density_g_per_cm3": 8.11, "volume_Å3_per_atom": 11.11, "magnetic_order": "none", "dimensions_of_bonding": 3, "is_polar": true, "nearest_neighbours_Å": {"V–N": 1.98, "V–Ru": 2.61}, "neighbours": {"V1": "3 N at 1.99 Å, 3 Ru at 2.61 Å and 9 V (3 at 2.78 and 6 at 2.82 Å)", "V2": "3 N at 1.98 Å, 3 Ru at 2.69 Å and 9 V (3 at 2.78 and 6 at 2.82 Å)", "Ru": "6 V (3 at 2.61 and 3 at 2.69 Å) and 6 Ru at 2.82 Å [anticuboctahedron]", "N": "6 V (3 at 1.98 and 3 at 1.99 Å) [NV₆ octahedron]"}, "lowest_mixture_of_other_formulas": [{"formula": "V3Ru5", "space_group": "Pbam", "share_of_atoms": 0.4, "formation_energy_eV_per_atom": -0.29, "structure_is_by_analogy": true}, {"formula": "VN", "space_group": "P-6m2", "share_of_atoms": 0.3, "formation_energy_eV_per_atom": -1.355, "structure_is_from": "the Materials Project"}, {"formula": "V2N", "space_group": "P-31m", "share_of_atoms": 0.3, "formation_energy_eV_per_atom": -1.094, "structure_is_from": "the Materials Project"}], "energy_above_that_mixture_meV_per_atom": 58}, "notes_on_the_results": {"notes": ["Through its 3 N, each V shares edges with 3 V, and corners with 9 V (V–N–V 91 to 180°). That count leaves out Ru.", "No lower state came from starting with parallel or opposed spins."]}, "run_times": {"relaxation_and_ground_state": ["The learned potential PET-OMat, first guess at the structure, which DFT may not use (4 atoms): 8 s on 4 vCPUs (AMD EPYC).", "r²SCAN single point, 10 runs: from 5 s (4 atoms, 784 k-points, light settings) to 31 s (8 atoms, 392 k-points, spin-polarised, light settings) on 4 vCPUs (AMD EPYC), summing to 2.1 min.", "r²SCAN relaxation (4 atoms, 1,024 k-points, 6 steps): 12 s on 4 vCPUs (AMD EPYC).", "r²SCAN relaxation (4 atoms, 6,125 k-points, 6 steps): 16 s on 16 vCPUs (AMD EPYC).", "r²SCAN single point with band energies (4 atoms, 968 k-points, bands at 525 k-points): 16 s on 4 vCPUs (AMD EPYC).", "Together these used 15 vCPU-minutes."]}}